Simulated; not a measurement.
{"title": "Oxidant's insertion, on α-cristobalite SiO₂(101) with 4.9 single silanols per nm²: first Mg(EtCp)₂ binds at O–H and loses EtCp as EtCpH; and in this step O₃ adds across a C–C bond of the grafted group's EtCp", "sort": "oxidant's insertion", "process": "Steps of this sort occur in a co-reactant's half-cycle of atomic layer deposition. These molecules and this surface are one of many combinations that were calculated for comparison, and need not be a working process.", "equation": "O–Mg(EtCp)* + O₃ → O–Mg(EtCpO₃)*", "notation": "A star marks what is bound to the surface. The atoms before a grafted atom count the surface's hydrogens that its ligands have taken, and it may be bonded to more. EtCp is ethylcyclopentadienyl.", "surface": "α-cristobalite SiO₂(101) with 4.9 single silanols per nm², carrying the product of O–H* + Mg(EtCp)₂ → O–Mg(EtCp)* + EtCpH. Its Mg atom is bonded to one O and one OH of the face's own", "molecules": ["Mg(EtCp)₂, bis(ethylcyclopentadienyl)magnesium", "O₃, ozone"], "series": [{"series": "on α-cristobalite SiO₂(101) with 4.9 single silanols per nm²: first MgL₂ binds at O–H and loses L as HL; and in this step O₃ adds across a C–C bond of the grafted group's L", "what_changes": "the ligand L", "here": "EtCp"}], "method": {"slab": "The slab was cut from the bulk crystal, with two sheets of tetrahedra. Its lowest layers are held at the bulk's places, and their cut bonds are capped with H. Its top was annealed with the learned potential PET-MAD-S 1.6, and r²SCAN+rVV10 then chose among several forms. The cell has r²SCAN+rVV10's own lattice constants. For this record DFT relaxed all but the 40 held atoms of the slab's 128 (MgSi₃₂C₇H₂₄O₆₄), in a periodic cell of 12.86 by 12.86 Å at 99° (1.63 nm²) that is 27.5 Å high.", "dft": "Plane-wave PAW DFT in our DFT code, with a cutoff of 540 eV (around which the plane waves fade out), the Γ point alone, Gaussian smearing of 0.01 eV and a dipole correction. Each gas is one molecule in a box, at the same cutoff. Structures were converged on r²SCAN+rVV10's own forces, to 0.03 eV/Å unless a doubt says otherwise, by our optimiser, in which a learned potential only chooses the next point. Each energy is then a single point with a search for lower electronic states, magnetic ones included. The values in HSE06-D3(BJ), rev-vdW-DF2 and RPBE are such single points on r²SCAN+rVV10's structures, and not those methods' own minima or saddles. RPBE has no dispersion term, so can put a state that dispersion binds, as it does a large adsorbed molecule, far too high.", "search": "Paths were searched with the potential PET-MAD (PET-MAD-S 1.6, learned from r²SCAN without spin), with D3(BJ) added. From 5 choices of reacting atoms it relaxed 218 poses with the bonds half made, tried to climb from 30 of them to saddles, and drove the bonds from 20 other starts, and found 20 paths, repeats included. A second learned potential made 145 further searches for saddles and relaxed 200 poses of the adsorbed gas. The path that is given began as the second potential's proposal. 6 of the lowest paths were then tried in DFT. The record gives one that runs downhill from the gas if there is one, and otherwise the lowest, preferring those without side reactions. Each saddle has a negative curvature in DFT, and was followed down on both sides. A lower path, or another reaction altogether, may exist. Any barrier between the gas and the path's start wasn't searched for in DFT.", "zero_point_terms": "They are harmonic, from the vibrations of 14 atoms at and around the reacting bonds, with all the others held. Each is for r²SCAN+rVV10's own states, and needn't suit a method whose value is between others."}, "known_errors": ["This sort of step hasn't been checked against measurements. Where 17 of our saddles' energies from the gas were set against experiments, mostly for small molecules on silicon and metals, r²SCAN+rVV10 was off by 0.38 eV on average (70% of their mean size), and too low in 16. On the same structures the error was 0.30 eV (55%) in rev-vdW-DF2, 0.28 eV (51%) in RPBE.", "In 97 random steps of this kind, searched with one potential, a second search with twice the tries found a path more than 0.1 eV lower, or one with no barrier, in 16, where barriers averaged 0.9 eV. Three slower ones hadn't ended, and neither search can find a mechanism that wasn't among its routes.", "On our structures, mostly of non-metals, VASP's single points repeated 133 of r²SCAN+rVV10's barriers to 0.008 eV on average (1% of their mean size), and 159 reaction energies to 0.012 eV (1%). A finer k-mesh moved such values by under 0.01 eV on average (under 1%), and by 0.17 eV at most.", "Energies are electronic ones, extrapolated to no smearing, with no zero-point, thermal or entropy terms and no spin–orbit coupling. They hold for this slab and coverage, and the slab's size wasn't varied for this case."], "doubts": ["Ozone is partly a diradical, which one determinant describes poorly, so its barriers are less sure than the others'."], "reacting_bonds": {"site_and_mechanism": "across two of the ring's carbons", "bonds_to_form": ["C114–O129", "C117–O131"], "bonds_free_to_break_or_stay": ["Mg112–C114", "Mg112–C117"]}, "outcome": "One saddle was found on the path.", "values": [{"quantity": "barrier", "definition": "The energy of the saddle less that of the path's start.", "eV": {"r²SCAN+rVV10": 0.38, "HSE06-D3(BJ)": 0.42, "rev-vdW-DF2": 0.41, "RPBE": 0.74}, "agreement": "The slab's 3 methods with dispersion span 0.04 eV, or 11% of r²SCAN+rVV10's value.", "zero_point_term_to_add_eV": {"r²SCAN+rVV10": 0.01}}, {"quantity": "saddle's energy from the gas", "definition": "The energy of the saddle less that of the reactants apart. It's negative where the saddle lies below the gas's level.", "eV": {"r²SCAN+rVV10": -0.19, "HSE06-D3(BJ)": 0.17, "rev-vdW-DF2": -0.16, "RPBE": 0.68}, "agreement": "The slab's 3 methods with dispersion disagree on the sign, and span 0.36 eV, or 189% of r²SCAN+rVV10's value. RPBE, without dispersion, has the opposite sign to r²SCAN+rVV10.", "zero_point_term_to_add_eV": {"r²SCAN+rVV10": 0.05}}, {"quantity": "reverse barrier", "definition": "The energy of the saddle less that of the path's end.", "eV": {"r²SCAN+rVV10": 1.03, "HSE06-D3(BJ)": 1.45, "rev-vdW-DF2": 0.92, "RPBE": 1.01}, "agreement": "The slab's 3 methods with dispersion span 0.53 eV, or 51% of r²SCAN+rVV10's value.", "zero_point_term_to_add_eV": {"r²SCAN+rVV10": -0.08}}, {"quantity": "adsorption energy", "definition": "The energy of the path's start less that of the reactants apart. It's negative where the gas binds, before it reacts. Only places near the reacting sites were searched.", "eV": {"r²SCAN+rVV10": -0.57, "HSE06-D3(BJ)": -0.25, "rev-vdW-DF2": -0.57, "RPBE": -0.06}, "agreement": "The slab's 3 methods with dispersion agree on the sign, and span 0.32 eV, or 56% of r²SCAN+rVV10's value. RPBE, without dispersion, has the same sign as r²SCAN+rVV10.", "zero_point_term_to_add_eV": {"r²SCAN+rVV10": 0.03}}, {"quantity": "reaction energy", "definition": "The energy of the path's end less that of the reactants apart. It's negative where the step releases energy. The product is the minimum in which this path ends, and may not be the lowest.", "eV": {"r²SCAN+rVV10": -1.22, "HSE06-D3(BJ)": -1.27, "rev-vdW-DF2": -1.08, "RPBE": -0.34}, "agreement": "The slab's 3 methods with dispersion agree on the sign, and span 0.19 eV, or 16% of r²SCAN+rVV10's value. RPBE, without dispersion, has the same sign as r²SCAN+rVV10.", "zero_point_term_to_add_eV": {"r²SCAN+rVV10": 0.12}}, {"quantity": "reaction energy to the lowest product found", "definition": "The same equation's energy, to the lowest product of a separate search over sites and conformers, which a learned potential proposed and DFT relaxed. No path to that product was calculated. This case's series take this value. Its route or site, before it relaxed: across two of the ring's carbons. In it Mg112 is bonded to O98, O104, O97 and C113; C114 is bonded to O129, C115, C113 and C117; C117 is bonded to H126, O131, C118 and C114; O129 is bonded to O130 and C114; O131 is bonded to C117 and O130.", "eV": {"r²SCAN+rVV10": -1.31, "HSE06-D3(BJ)": -1.34, "rev-vdW-DF2": -1.15, "RPBE": -0.38}, "agreement": "The slab's 3 methods with dispersion agree on the sign, and span 0.19 eV, or 15% of r²SCAN+rVV10's value. RPBE, without dispersion, has the same sign as r²SCAN+rVV10."}], "rate_constants": {"about": "log₁₀ of rates in s⁻¹ over one saddle at one site, by harmonic transition-state theory. Each takes its method's energies, and r²SCAN+rVV10's quantum vibrations of the atoms that the zero-point terms cover, with those under 50 cm⁻¹ raised to that. The spread is that of the methods with dispersion. It isn't the whole error, since tunnelling, other paths, anharmonic motion and the other atoms' entropy are left out. None is given where a barrier is too low for the theory, or from a molecule that the method binds by under 3kT. They haven't been checked against measurements, and aren't rates of growth or etching.", "tables": [{"of": "From the gas over the saddle. It's for a free site and an ideal gas at 1 Torr, and holds while adsorbed molecules mostly desorb again. None is given where they would mostly fill the site.", "rates": [{"celsius": 100, "log10_per_second": {"r²SCAN+rVV10": 2.6, "HSE06-D3(BJ)": -2.3, "rev-vdW-DF2": 2.2, "RPBE": -9.1}, "spread_in_decades": 4.9}, {"celsius": 200, "log10_per_second": {"r²SCAN+rVV10": 2.3, "HSE06-D3(BJ)": -1.6, "rev-vdW-DF2": 1.9, "RPBE": -7.0}, "spread_in_decades": 3.9}, {"celsius": 300, "log10_per_second": {"r²SCAN+rVV10": 2.1, "HSE06-D3(BJ)": -1.1, "rev-vdW-DF2": 1.8, "RPBE": -5.6}, "spread_in_decades": 3.2}, {"celsius": 400, "log10_per_second": {"r²SCAN+rVV10": 2.0, "HSE06-D3(BJ)": -0.8, "rev-vdW-DF2": 1.7, "RPBE": -4.5}, "spread_in_decades": 2.8}]}, {"of": "From the path's start over the saddle. The molecule can desorb instead, so this doesn't rank gases by how readily they react.", "rates": [{"celsius": 100, "log10_per_second": {"r²SCAN+rVV10": 6.2, "HSE06-D3(BJ)": 5.6, "rev-vdW-DF2": 5.9, "RPBE": null}, "spread_in_decades": 0.6}, {"celsius": 200, "log10_per_second": {"r²SCAN+rVV10": 7.3, "HSE06-D3(BJ)": 6.9, "rev-vdW-DF2": 7.0, "RPBE": null}, "spread_in_decades": 0.4}, {"celsius": 300, "log10_per_second": {"r²SCAN+rVV10": 8.0, "HSE06-D3(BJ)": 7.6, "rev-vdW-DF2": 7.8, "RPBE": null}, "spread_in_decades": 0.4}, {"celsius": 400, "log10_per_second": {"r²SCAN+rVV10": 8.5, "HSE06-D3(BJ)": 8.2, "rev-vdW-DF2": 8.3, "RPBE": null}, "spread_in_decades": 0.3}]}, {"of": "Backwards from the path's end over the saddle.", "rates": [{"celsius": 100, "log10_per_second": {"r²SCAN+rVV10": 0.4, "HSE06-D3(BJ)": -5.2, "rev-vdW-DF2": 1.9, "RPBE": 0.7}, "spread_in_decades": 7.1}, {"celsius": 200, "log10_per_second": {"r²SCAN+rVV10": 3.3, "HSE06-D3(BJ)": -1.2, "rev-vdW-DF2": 4.4, "RPBE": 3.5}, "spread_in_decades": 5.6}, {"celsius": 300, "log10_per_second": {"r²SCAN+rVV10": 5.2, "HSE06-D3(BJ)": 1.5, "rev-vdW-DF2": 6.1, "RPBE": 5.3}, "spread_in_decades": 4.6}, {"celsius": 400, "log10_per_second": {"r²SCAN+rVV10": 6.5, "HSE06-D3(BJ)": 3.4, "rev-vdW-DF2": 7.3, "RPBE": 6.6}, "spread_in_decades": 3.9}]}]}, "states": {"about": "All of these are r²SCAN+rVV10's, unless a key names another method. An atom's number is its place in the cell, and a bonded neighbour is any atom within about 1.3 times the sum of the covalent radii, which at a saddle can be a mere contact. Energies count from the surface before the step, with any arriving gas far away. An imaginary wavenumber is from DFT's curvature along a direction that the optimiser's model gave, so its size is a lower limit. Atoms' moments are Hirshfeld's. A slab's gap and edges are those of the whole thin slab at its k-points, surface states and underside included, so they aren't the material's own. Where a molecule has no bound empty level, its LUMO is a state of its box. The dipole is the whole cell's, and is positive where its positive end is on top.", "in_order": [{"state": "the surface before the step", "is": "a minimum", "lengths_Å": {"Mg112–C114": 2.34, "Mg112–C117": 2.31}, "bonded_neighbours_Å": {"Mg112": "O98 1.90, O104 2.10, C117 2.31, C118 2.31, C119 2.31, C113 2.32, C114 2.34", "C114": "C113 1.42, C117 1.42, C115 1.50, Mg112 2.34", "C117": "H126 1.08, C114 1.42, C118 1.42, Mg112 2.31"}, "bader_charges_e": {"Mg112": 1.74, "C114": -0.14, "C117": -0.21}, "gap_eV": {"r²SCAN+rVV10": 3.8, "HSE06-D3(BJ)": 4.44}, "band_edges_from_the_vacuum_eV": {"r²SCAN+rVV10": {"highest_filled": -5.52, "lowest_empty": -1.72}, "HSE06-D3(BJ)": {"highest_filled": -5.97, "lowest_empty": -1.53}}, "dipole_e_Å": -0.1}, {"state": "the arriving gas", "is": "a molecule of O₃", "bonded_neighbours_Å": {"O129": "O130 1.27", "O131": "O130 1.27"}, "bader_charges_e": {"O129": -0.1, "O131": -0.1}, "moments_muB": {"molecule": 0.0, "O129": 0.34, "O131": -0.34}, "homo_lumo_gap_eV": {"r²SCAN+rVV10": 2.37, "HSE06-D3(BJ)": 4.42}}, {"state": "the path's start", "is": "a minimum", "energy_eV": -0.57, "lengths_Å": {"C114–O129": 2.74, "C117–O131": 3.59, "Mg112–C114": 2.41, "Mg112–C117": 2.38}, "bonded_neighbours_Å": {"Mg112": "O98 1.89, O104 2.09, C118 2.34, C119 2.34, C113 2.37, C117 2.38, C114 2.41", "C114": "C113 1.41, C117 1.44, C115 1.49, Mg112 2.41", "C117": "H126 1.08, C118 1.42, C114 1.44, Mg112 2.38", "O129": "O130 1.27", "O131": "O130 1.31"}, "bader_charges_e": {"Mg112": 1.75, "C114": -0.1, "C117": -0.16, "O129": -0.18, "O131": -0.29, "sum over the atoms from the gas": -0.31}, "moments_muB": {"cell": 0.0, "O131": -0.17}, "gap_eV": {"r²SCAN+rVV10": 0.89, "HSE06-D3(BJ)": 1.61}, "dipole_e_Å": 0.07}, {"state": "the saddle", "is": "a saddle", "energy_eV": -0.19, "lengths_Å": {"C114–O129": 1.61, "C117–O131": 2.39, "Mg112–C114": 2.84, "Mg112–C117": 2.48}, "angles_deg": {"Mg112–C114–O129": 156, "Mg112–C117–O131": 175}, "imaginary_wavenumber_per_cm": 112, "bonded_neighbours_Å": {"Mg112": "O98 1.87, O104 2.11, C118 2.28, C119 2.36, C117 2.48, C113 2.58", "C114": "C113 1.50, C117 1.50, C115 1.51, O129 1.61", "C117": "H126 1.07, C118 1.38, C114 1.50, Mg112 2.48", "O129": "O130 1.40, C114 1.61", "O131": "O130 1.34"}, "bader_charges_e": {"Mg112": 1.74, "C114": 0.23, "C117": -0.1, "O129": -0.37, "O131": -0.42, "sum over the atoms from the gas": -0.78}, "gap_eV": {"r²SCAN+rVV10": 1.66, "HSE06-D3(BJ)": 2.35}, "dipole_e_Å": -0.12}, {"state": "the path's end", "is": "a minimum", "energy_eV": -1.22, "lengths_Å": {"C114–O129": 1.46, "C117–O131": 1.45, "Mg112–C114": 3.83, "Mg112–C117": 2.94}, "bonded_neighbours_Å": {"Mg112": "O98 1.94, O104 2.14, O97 2.42, C118 2.16", "C114": "O129 1.46, C113 1.49, C115 1.52, C117 1.57", "C117": "H126 1.09, O131 1.45, C118 1.53, C114 1.57", "O129": "O130 1.41, C114 1.46", "O131": "C117 1.45, O130 1.48"}, "bader_charges_e": {"Mg112": 1.72, "C114": 0.42, "C117": 0.43, "O129": -0.51, "O131": -0.6, "sum over the atoms from the gas": -1.16}, "gap_eV": {"r²SCAN+rVV10": 3.24, "HSE06-D3(BJ)": 3.9}, "dipole_e_Å": -0.34, "other_bonds_since_the_reactants": "O97–Mg112 formed, and Mg112–C113 and Mg112–C119 parted"}]}, "structures": {"about": "Positions in Å of the reacting groups and the atoms that hold them, with the vacuum along +z. The slab is periodic in its plane, so two bonded atoms may be printed a cell apart. The minima and saddles are r²SCAN+rVV10's.", "the path's start": "O97 5.26 8.12 13.84; O98 1.51 11.51 13.68; O104 4.63 11.56 14.18; Mg112 2.80 10.82 14.87; C113 1.72 10.45 16.94; C114 1.23 9.46 16.08; C115 -0.18 9.26 15.63; C117 2.35 8.64 15.68; C118 3.51 9.13 16.32; C119 3.13 10.24 17.11; H126 2.31 7.83 14.96; O129 1.20 6.87 16.98; O130 1.86 5.79 16.88; O131 1.70 5.11 15.79", "the saddle": "O97 5.30 8.14 13.81; O98 1.50 11.45 13.68; O104 4.63 11.49 14.18; Mg112 2.77 10.76 14.86; C113 1.48 10.11 16.99; C114 0.89 9.05 16.12; C115 -0.38 9.29 15.34; C117 2.09 8.45 15.45; C118 3.23 8.90 16.09; C119 2.84 9.92 17.06; H126 2.06 7.78 14.61; O129 0.36 8.01 17.24; O130 1.16 6.87 17.34; O131 1.30 6.30 16.14", "the path's end": "O97 4.70 8.25 13.72; O98 1.79 11.16 13.75; O104 4.81 11.43 14.17; Mg112 3.22 10.03 14.42; C113 0.95 9.79 17.49; C114 0.17 9.01 16.49; C115 -0.81 9.77 15.62; C117 1.28 8.23 15.69; C118 2.62 8.82 16.11; C119 2.27 9.64 17.29; H126 1.05 8.24 14.62; O129 -0.60 7.92 17.07; O130 0.38 6.95 17.36; O131 1.07 6.85 16.05"}, "run_times": ["search for the lowest product with the learned potential PET-MAD and D3(BJ), 2 runs (131 to 145 atoms): 728 to 906 s each on 16 vCPUs (AMD EPYC).", "first guesses at the step's saddles with the learned potential PET-MAD and D3(BJ), 2 runs (131 to 145 atoms): 417 to 580 s each on 16 vCPUs (AMD EPYC).", "relaxations with a learned potential, and not DFT, 3 runs (128 to 131 atoms): 32 to 68 s each on one shared H100.", "checks of the proposed structures with the learned potential PET-MAD and D3(BJ), 3 runs (131 to 145 atoms): 27 to 474 s each on 8 vCPUs (AMD EPYC, Intel Xeon).", "r²SCAN+rVV10 relaxation in our DFT code, with the learned potential PET-MAD choosing the steps, 15 runs (112 to 131 atoms): 32 to 1,055 s each on 16 vCPUs (AMD EPYC, Intel Xeon).", "r²SCAN+rVV10 single point in our DFT code, with a search for lower electronic states, 18 runs (112 to 131 atoms): 43 to 1,060 s each on 16 vCPUs (AMD EPYC, AMD EPYC 9755, Intel Xeon).", "r²SCAN+rVV10 relaxation of a molecule in our DFT code, with the learned potential PET-MAD choosing the steps (33 atoms): 163 s on 16 vCPUs (Intel Xeon).", "r²SCAN+rVV10 single point of a molecule in our DFT code, with a search for lower electronic states (33 atoms): 176 s on 16 vCPUs (Intel Xeon).", "search for the step's paths with the learned potential PET-MAD and D3(BJ) (131 atoms): 3,379 s on 16 vCPUs (AMD EPYC).", "searches for saddles and their ends with a learned potential, and not DFT, 3 runs (131 atoms): 28 to 139 s each on one shared H100.", "turning groups about their bonds, with no energies: 3 s on 4 vCPUs (AMD EPYC).", "r²SCAN+rVV10 relaxation of a molecule in our DFT code, with the learned potential PET-MAD choosing the steps, 2 runs (3 atoms): 18 to 55 s each on 8 vCPUs (AMD EPYC).", "r²SCAN+rVV10 single point of a molecule in our DFT code, with a search for lower electronic states, 2 runs (3 atoms): 31 to 55 s each on 8 vCPUs (AMD EPYC).", "r²SCAN+rVV10 search for saddles and their ends in our DFT code, with the learned potential PET-MAD choosing the steps (131 atoms): 3,646 s on 16 vCPUs (AMD EPYC).", "rev-vdW-DF2 single point in our DFT code, with a search for lower electronic states, 2 runs (128 to 131 atoms): 67 to 117 s each on 16 vCPUs (Intel Xeon).", "RPBE single point in our DFT code, with a search for lower electronic states, 2 runs (128 to 131 atoms): 43 to 74 s each on 16 vCPUs (Intel Xeon).", "HSE06-D3(BJ) single point in our DFT code, with a search for lower electronic states, 2 runs (128 to 131 atoms): 15 to 23 s each on one H100.", "ωB97M-V single point in our DFT code, with a search for lower electronic states (131 atoms): 67 s on one H100.", "rev-vdW-DF2 single point of a molecule in our DFT code, with a search for lower electronic states (3 atoms): 19 s on 8 vCPUs (AMD EPYC).", "RPBE single point of a molecule in our DFT code, with a search for lower electronic states (3 atoms): 10 s on 8 vCPUs (AMD EPYC).", "HSE06-D3(BJ) single point of a molecule in our DFT code, with a search for lower electronic states (3 atoms): 12 s on 8 vCPUs (AMD EPYC).", "rev-vdW-DF2 single points on 3 structures in our DFT code, with a search for lower electronic states (131 atoms): 257 s on 16 vCPUs (AMD EPYC).", "RPBE single points on 3 structures in our DFT code, with a search for lower electronic states (131 atoms): 158 s on 16 vCPUs (AMD EPYC).", "HSE06-D3(BJ) single points on 3 structures in our DFT code, with a search for lower electronic states (131 atoms): 58 s on one H100.", "r²SCAN+rVV10 force constants by finite differences in our DFT code, 4 runs (128 to 131 atoms): 660 to 8,616 s each on 16 vCPUs (AMD EPYC, Intel Xeon, Intel Xeon 6975P-C).", "r²SCAN+rVV10 force constants by finite differences in our DFT code (3 atoms): 103 s on 8 vCPUs (AMD EPYC)."]}